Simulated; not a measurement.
{"formula": "Mg3Au4Ga2", "space_group": "C2/m", "property": "relaxed structure and formation energy", "method": {"name": "r²SCAN", "program": "our DFT code", "known_error": "On alloys and other crystals with few anions or none in our tests, it missed measured formation enthalpies by 0.05 eV per atom and volumes by 1.5% on average. Its competing phases and elements may have used any of our builds. Put on one zero, their energies agreed within 0.13 meV per atom in nine of ten, but about one magnetic run in fifty ended in another state."}, "notes": ["A learned potential took the relaxation's first steps, and DFT finished it. No distortion of lower symmetry was looked for, except any that an order of spins or orbitals brings, so the crystal may be unstable against one.", "The values with spin–orbit coupling rest on a further run, with no atom moved. All the others leave it out. In our tests on six compounds, our DFT code and VASP differed by 0.01 eV per atom on average in the coupling's effect on the formation energy.", "The hull is built from a list of measured and predicted phases of these elements, in the same method. Most of those were relaxed by a learned potential and then loosely by DFT, which in a few left the potential's cell as it was.", "In our tests the cohesive energies of 22 transition metals missed by 0.4 eV per atom on average, and a compound carries its elements' errors in proportion.", "The states at the Fermi level are averaged over about 0.1 eV.", "A label such as Mg1 counts that element's sites, in the structure's order.", "The formation energy is relative to hcp Mg, fcc Au and α-Ga.", "Our list of phases has no other structure of this formula, so none was compared."], "structure": {"cell": {"a": 10.161, "b": 4.422, "c": 8.432, "beta": 121.61}, "sites": [["Mg", "2a", 0, 0, 0], ["Mg", "4i", 0.3449, 0, 0.3176], ["Au", "4i", 0.066, 0, 0.3904], ["Au", "4i", 0.2856, 0, 0.9306], ["Ga", "4i", 0.369, 0, 0.6982]], "relaxed_in": "r²SCAN", "before_relaxation": {"source": "a calculated one from the Alexandria database", "space_group": "C2/m", "cell": {"a": 10.198, "b": 4.513, "c": 8.488, "beta": 121.96}, "sites": [["Mg", "2a", 0, 0, 0], ["Mg", "4i", 0.3424, 0, 0.3187], ["Au", "4i", 0.0646, 0, 0.3876], ["Au", "4i", 0.288, 0, 0.9339], ["Ga", "4i", 0.3766, 0, 0.7041]]}}, "values": {"formation_energy_eV_per_atom": -0.447, "energy_above_hull_meV_per_atom": 35, "cohesive_energy_eV_per_atom": 3.17, "band_gap_eV": 0.0, "states_at_fermi_level_per_eV_per_atom": 0.27, "unenhanced_sommerfeld_coefficient_mJ_per_K2_per_mol_of_atoms": 0.63, "density_g_per_cm3": 10.29, "volume_Å3_per_atom": 17.93, "magnetic_order": "none", "formation_energy_with_spin_orbit_eV_per_atom": -0.462, "band_gap_with_spin_orbit_eV": 0.0, "states_at_fermi_level_with_spin_orbit_per_eV_per_atom": 0.27, "dimensions_of_bonding": 3, "is_polar": false, "nearest_neighbours_Å": {"Au–Ga": 2.51, "Mg–Au": 2.85}, "neighbours": {"Mg1": "8 Au (4 at 2.94, 2 at 3.00 and 2 at 3.25 Å), 4 Ga at 3.10 Å and 2 Mg at 3.10 Å", "Mg2": "8 Au at 2.85 to 3.20 Å, 4 Ga (1 at 2.98, 2 at 3.05 and 1 at 3.09 Å) and 2 Mg at 3.04 and 3.10 Å", "Au1": "3 Ga (2 at 2.53 and 1 at 2.80 Å), 2 Au at 2.80 and 3.15 Å and 6 Mg at 2.98 to 3.20 Å", "Au2": "2 Ga at 2.51 and 3.26 Å, 3 Au (2 at 2.77 and 1 at 3.15 Å) and 6 Mg at 2.85 to 3.25 Å", "Ga": "5 Au (4 at 2.51 to 2.80 and 1 at 3.26 Å) and 6 Mg at 2.98 to 3.10 Å"}, "shortest_distances_of_other_pairs_Å": {"Ga–Ga": 3.67}, "lowest_mixture_of_other_formulas": [{"formula": "MgAu", "space_group": "Pm-3m", "share_of_atoms": 0.667, "formation_energy_eV_per_atom": -0.61, "structure_is_from": "the Materials Project"}, {"formula": "AuGa2", "space_group": "Fm-3m", "share_of_atoms": 0.333, "formation_energy_eV_per_atom": -0.225, "structure_is_from": "the Materials Project"}], "energy_above_that_mixture_meV_per_atom": 35}, "notes_on_the_results": {"notes": ["No lower state came from starting with parallel spins."]}, "run_times": {"relaxation_and_ground_state": ["The learned potential PET-MAD, first guess at the structure, which DFT may not use (9 atoms): 10 s on 4 vCPUs (AMD EPYC).", "Our DFT code, r²SCAN single point, 2 runs (9 atoms): 9 s (240 k-points, light settings) and 11 s (60 k-points, spin-polarised) on 4 vCPUs.", "Our DFT code, r²SCAN single point, 3 runs (9 atoms): from 6 s (240 k-points, spin-polarised, light settings) to 8 s (576 k-points) on 16 vCPUs (AMD EPYC), summing to 21 s.", "Our DFT code, r²SCAN relaxation, 2 runs (9 atoms): 13 s (240 k-points, 6 steps) and 14 s (576 k-points, 5 steps) on 16 vCPUs (AMD EPYC).", "Our DFT code, r²SCAN single point with band energies (9 atoms, 288 k-points, bands at 377 k-points): 11 s on 16 vCPUs (AMD EPYC).", "Our DFT code, r²SCAN single point with density of states (9 atoms, 162 k-points, 1,296-point k-mesh for the density of states): 8 s on 16 vCPUs (AMD EPYC).", "Our DFT code, r²SCAN+SOC single point with density of states (9 atoms, 162 k-points, 1,296-point k-mesh for the density of states): 31 s on 16 vCPUs (AMD EPYC).", "Together these used 28 vCPU-minutes."]}}